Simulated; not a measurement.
{"formula": "CaUAs2", "space_group": "R-3m", "property": "electric field gradients and quadrupole couplings", "method": {"name": "r²SCAN+rVV10", "program": "dft", "known_error": "In our tests on 74 crystals, none a known magnet or with a U, 83 quadrupole couplings lay typically 10% from the measured ones, but small ones can be far off, and in four salts with nearly degenerate d orbitals Fe's Mössbauer splittings were mostly 1.6 to 3 times too large."}, "notes": ["The gradients are for atoms at rest. Vzz is the tensor's principal value of largest size. A coupling is the size of eQVzz/h, for the isotope's tabulated quadrupole moment Q (Stone, IAEA, INDC(NDS)-0833, 2021).", "Spin–orbit coupling is left out, which can move the gradients at and beside U. In our tests it moved some heavy elements' by next to nothing, and Bi's in Bi₂Se₃ by over half.", "The gradients are those of the magnetic state, whose order, uneven filling of the orbitals or slight distortion can give a site a gradient or an asymmetry that the structure's symmetry forbids. Where it makes a site's atoms differ, the largest is given. An NQR line leaves out the hyperfine field of that order, which would split it.", "The remaining notes are on the crystal's structure and ground state.", "A partly filled 5f shell has several states in r²SCAN, and a calculation can end in one that is up to 0.1 eV per atom above the lowest, with another gap and another ranking of the magnetic orders.", "The ground state's moments on uranium are the spins alone, without the orbital moments that spin–orbit coupling brings. The real moments on uranium, and their order, may be quite different, or they may vanish.", "The ground state's two gaps alone don't show whether spin–orbit coupling has inverted the bands.", "r²SCAN+rVV10 can choose the wrong magnetic order, or give one to a crystal that really has none."], "caution": "Some of these results are doubtful; see the notes after them.", "structure": {"cell": {"a": 4.181, "c": 20.506}, "sites": [["Ca", "3a", 0, 0, 0], ["U", "3b", 0, 0, 0.5], ["As", "6c", 0, 0, 0.2447]], "relaxed_in": "r²SCAN+rVV10", "starting_structure": "a calculated one from the Alexandria database"}, "values": {"sites": {"Ca": {"Vzz_1e21_V_per_m2": -0.56, "asymmetry": 0.12, "isotope": "43Ca", "quadrupole_coupling_size_MHz": 0.552, "highest_NQR_line_MHz": 0.118}, "U": {"Vzz_1e21_V_per_m2": null}, "As": {"Vzz_1e21_V_per_m2": -1.08, "asymmetry": 0.98, "isotope": "75As", "quadrupole_coupling_size_MHz": 8.15, "highest_NQR_line_MHz": 4.68}}}, "ground_state": {"method": "r²SCAN+rVV10", "program": "dft", "energy_above_hull_meV_per_atom": 0, "magnetic_order": "antiferromagnetic"}, "notes_on_the_results": {"notes": ["In 10²¹ V/m², Vzz comes out as +4.44 (asymmetry 0.06) at U. That isn't given as a value, since the f shell may be partly filled, and this calculation can't be relied on for which of its orbitals are filled.", "By Löwdin's projections, As's p orbital along the axis of Vzz holds 1.31 electrons, and the two across it 1.29 each on average. These counts move charge from anions to cations, so they compare only between sites with like neighbours, and to about 0.03 electron. In our tests an imbalance of under 0.2 electron followed the gradient poorly.", "Where the asymmetry is near 1, Vzz's sign and axis say little.", "The remaining notes are on the crystal's structure and ground state.", "In its magnetic order, a distortion strains the crystal by up to 0.5%, which is averaged out in the structure that is given.", "In r²SCAN+rVV10, a gap as narrow as this crystal's is often half the real one, or less."]}, "run_times": {"this_property": ["r²SCAN+rVV10 single point with electric field gradients (16 atoms, 512 k-points, spin-polarised): 2.6 min on 16 vCPUs (AMD EPYC).", "r²SCAN+rVV10 single point (16 atoms, 512 k-points, spin-polarised): 2.8 min on 16 vCPUs (AMD EPYC).", "Together these used 86 vCPU-minutes."]}}